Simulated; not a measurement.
{"formula": "Nb3V2Mo", "space_group": "Cmmm", "property": "plasma frequency and Fermi velocity", "method": {"name": "r²SCAN", "program": "The DFT code and BoltzTraP2 26.3.1", "known_error": "In our tests on 28 metals, its plasma frequencies missed the measured ones by 13% in the median and were mostly too high, most of all in the magnets Fe and FeSn, at 1.7 and 2.6 times the measured."}, "notes": ["BoltzTraP2 interpolated the bands from 4350 irreducible k-points. The sums over the Fermi surface are at 300 K, without spin–orbit coupling. The plasma frequency is Drude's, unscreened. All electrons are taken to have one mean free path λ, which isn't calculated. Correlations that make electrons heavier are left out.", "These are the figures of the magnetic order that is given, and can change much with that order.", "The remaining notes are on the crystal's structure and ground state.", "r²SCAN can give a metal moments that are too large, or that the real one lacks, and can choose the wrong order.", "r²SCAN's large moments on V made several metals' volumes over 5% too large in our tests."], "caution": "The crystal's structure or ground state is in some doubt; see the notes after the results.", "values": {"plasma_frequency_eV": 2.88, "rms_fermi_velocity_1e5_m_per_s": 2.43, "resistivity_times_mean_free_path_1e-16_ohm_m2": 16.7, "lowest_plasma_frequency_eV": 2.59, "highest_plasma_frequency_eV": 3.39, "resistivity_times_mean_free_path_along_best_axis_1e-16_ohm_m2": 13.0, "resistivity_times_mean_free_path_along_worst_axis_1e-16_ohm_m2": 20.3}, "structure": {"cell": {"a": 4.505, "b": 13.602, "c": 6.393}, "sites": [["Nb", "4k", 0, 0, 0.2519], ["Nb", "8n", 0, 0.3322, 0.2511], ["V", "2b", 0.5, 0, 0], ["V", "2c", 0.5, 0, 0.5], ["V", "4i", 0, 0.1676, 0], ["Mo", "4j", 0, 0.1646, 0.5]], "relaxed_in": "r²SCAN", "starting_structure": "a calculated one from the Alexandria database"}, "ground_state": {"method": "r²SCAN", "program": "dft", "energy_above_hull_meV_per_atom": 55, "magnetic_order": "antiferromagnetic"}, "notes_on_the_results": {"notes": ["The plasma frequency is 3.39 eV along b, 2.60 along a and 2.59 along c, with a root mean square of 2.88. On their own k-mesh, these sums have 0.88 states per eV and atom at the Fermi level.", "The resistivity times λ is 13.0 × 10⁻¹⁶ Ω m² along b, 18.7 along a and 20.3 along c, with a harmonic mean of 16.7.", "The remaining notes are on the crystal's structure and ground state.", "In its magnetic order, a distortion shifts atoms by up to 0.01 Å, which is averaged out in the structure that is given."]}, "run_times": {"this_property": ["r²SCAN single point with band energies, 36 runs (24 atoms, 288 k-points, spin-polarised): from 74 s (bands at 50 k-points) to 8.9 min (bands at 291 k-points) on 16 vCPUs, summing to 2.6 h.", "BoltzTraP2, band interpolation and Boltzmann transport, 5 runs (24 atoms): from 5 s (34 bands, 50 irreducible k-points) to 27 s (36 bands, 1,748 irreducible k-points) on 4 vCPUs (AMD EPYC), summing to 54 s.", "BoltzTraP2, band interpolation and Boltzmann transport (24 atoms, 36 bands, 4,350 irreducible k-points): 84 s on 32 vCPUs (Intel Xeon).", "Together these used 43 vCPU-hours."]}}